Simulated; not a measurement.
{"formula": "HfZrO", "space_group": "P3m1", "property": "relaxed structure and formation energy", "method": {"name": "r²SCAN", "program": "dft", "known_error": "On oxides and halides in our tests, it missed measured formation enthalpies by 0.07 eV per atom and volumes by 1% on average. Its competing phases and elements may have used any of our builds. Put on one zero, their energies agreed within 0.13 meV per atom in nine of ten, but about one magnetic run in fifty ended in another state."}, "notes": ["A learned potential took the relaxation's first steps, and DFT finished it. No distortion of lower symmetry was looked for, except any that an order of spins or orbitals brings, so the crystal may be unstable against one.", "The values with spin–orbit coupling rest on a further run, with no atom moved. All the others leave it out.", "The hull is built from a list of measured and predicted phases of these elements, in the same method. Most of those were relaxed by a learned potential and then loosely by DFT, which in a few left the potential's cell as it was.", "In our tests the cohesive energies of 22 transition metals missed by 0.4 eV per atom on average, and a compound carries its elements' errors in proportion.", "The states at the Fermi level are averaged over about 0.1 eV.", "The formation energy is relative to hcp Hf, ω-Zr (lower in r²SCAN than its usual form) and O₂ molecules."], "structure": {"cell": {"a": 3.238, "c": 5.183}, "sites": [["Hf", "1a", 0, 0, 0], ["Zr", "1b", "1/3", "2/3", 0.4727], ["O", "1c", "2/3", "1/3", 0.7429]], "relaxed_in": "r²SCAN", "before_relaxation": {"source": "a calculated one from the Alexandria database", "space_group": "P3m1", "cell": {"a": 3.263, "c": 5.18}, "sites": [["Hf", "1a", 0, 0, 0], ["Zr", "1b", "1/3", "2/3", 0.4766], ["O", "1c", "2/3", "1/3", 0.7488]]}}, "values": {"formation_energy_eV_per_atom": -1.886, "energy_above_hull_meV_per_atom": 72, "cohesive_energy_eV_per_atom": 6.85, "band_gap_eV": 0.0, "states_at_fermi_level_per_eV_per_atom": 0.24, "unenhanced_sommerfeld_coefficient_mJ_per_K2_per_mol_of_atoms": 0.57, "density_g_per_cm3": 10.08, "volume_Å3_per_atom": 15.69, "magnetic_order": "none", "formation_energy_with_spin_orbit_eV_per_atom": -1.884, "band_gap_with_spin_orbit_eV": 0.0, "states_at_fermi_level_with_spin_orbit_per_eV_per_atom": 0.24, "dimensions_of_bonding": 3, "is_polar": true, "nearest_neighbours_Å": {"Hf–O": 2.3, "Zr–O": 2.34}, "neighbours": {"Hf": "3 O at 2.30 Å, 6 Zr (3 at 3.08 and 3 at 3.31 Å) and 6 Hf at 3.24 Å", "Zr": "3 O at 2.34 Å, 6 Hf (3 at 3.08 and 3 at 3.31 Å) and 6 Zr at 3.24 Å", "O": "3 Hf at 2.30 Å and 3 Zr at 2.34 Å [OHf₃Zr₃ octahedron]"}, "lowest_mixture_of_other_formulas": [{"formula": "Zr2O", "space_group": "P-31m", "share_of_atoms": 0.5, "formation_energy_eV_per_atom": -1.985, "structure_is_from": "OQMD"}, {"formula": "Hf6O", "space_group": "P-31c", "share_of_atoms": 0.318, "formation_energy_eV_per_atom": -0.865, "structure_is_by_analogy": true}, {"formula": "HfO2", "space_group": "P2_1/c", "share_of_atoms": 0.182, "formation_energy_eV_per_atom": -3.802, "structure_is_from": "the Materials Project"}], "energy_above_that_mixture_meV_per_atom": 72}, "notes_on_the_results": {"notes": ["Through its 3 O, Hf shares edges with 3 Zr, and corners with 6 Hf (Hf–O–Hf 90°) and 3 Zr. Through its 3 O, Zr shares edges with 3 Hf, and corners with 3 Hf and 6 Zr (Zr–O–Zr 88°).", "Another structure of this formula, one from Alexandria in space group P2_1/c, lies 50 meV per atom below the crystal. That structure has a formation energy of −1.936 eV per atom and 15.6 Å³ per atom, and is listed with 12 atoms in its primitive cell. On its own mesh of k-points, that structure's gap is zero in r²SCAN.", "No lower state came from starting with parallel spins.", "Its electrons could fill whole bands, but these overlap the next by at least 1.35 eV."]}, "run_times": {"relaxation_and_ground_state": ["The learned potential PET-MAD, first guess at the structure, which DFT may not use (3 atoms): 11 s on 4 vCPUs (AMD EPYC).", "r²SCAN single point, 4 runs (3 atoms): from 7 s (240 k-points, spin-polarised) to 10 s (847 k-points, spin-polarised, light settings) on 4 vCPUs (AMD EPYC), summing to 35 s.", "r²SCAN relaxation (3 atoms, 972 k-points, 5 steps): 12 s on 4 vCPUs (AMD EPYC).", "r²SCAN relaxation (3 atoms, 5,616 k-points, 6 steps): 17 s on 16 vCPUs (AMD EPYC).", "r²SCAN single point with band energies (3 atoms, 1,125 k-points, bands at 529 k-points): 17 s on 4 vCPUs (AMD EPYC).", "r²SCAN single point with density of states (3 atoms, 3,300 k-points): 38 s on 4 vCPUs (AMD EPYC).", "r²SCAN+SOC single point with density of states (3 atoms, 3,300 k-points): 16 s on 16 vCPUs (AMD EPYC).", "Together these used 16 vCPU-minutes."]}}